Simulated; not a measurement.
{"formula": "Th2Rh3IrSi4", "space_group": "P-4m2", "property": "relaxed structure and formation energy", "method": {"name": "r²SCAN", "program": "our DFT code", "known_error": "On alloys and other crystals with few anions or none in our tests, it missed measured formation enthalpies by 0.05 eV per atom and volumes by 1.5% on average. Its competing phases and elements may have used any of our builds. Put on one zero, their energies agreed within 0.13 meV per atom in nine of ten, but about one magnetic run in fifty ended in another state."}, "notes": ["A learned potential took the relaxation's first steps, and DFT finished it. No distortion of lower symmetry was looked for, except any that an order of spins or orbitals brings, so the crystal may be unstable against one.", "The values with spin–orbit coupling rest on a further run, with no atom moved. All the others leave it out. In our tests on ThN and ThTe, the coupling raised the formation energy by 0.01 eV per atom in our DFT code, but by 0.06 and 0.03 in VASP.", "The hull is built from a list of measured and predicted phases of these elements, in the same method. Most of those were relaxed by a learned potential and then loosely by DFT, which in a few left the potential's cell as it was.", "In our tests the cohesive energies of 22 transition metals missed by 0.4 eV per atom on average, and a compound carries its elements' errors in proportion.", "In our tests the cohesive energies of Th to Cm missed by up to 1 eV per atom.", "The states at the Fermi level are averaged over about 0.1 eV.", "A label such as Rh1 counts that element's sites, in the structure's order.", "The formation energy is relative to fcc Th, fcc Rh, fcc Ir and diamond Si.", "Our list of phases has no other structure of this formula, so none was compared.", "Thorium has no stable isotope, so this crystal is radioactive."], "structure": {"cell": {"a": 4.163, "c": 9.933}, "sites": [["Th", "2g", 0, 0.5, 0.2567], ["Rh", "1a", 0, 0, 0], ["Rh", "2g", 0, 0.5, 0.6252], ["Ir", "1b", 0.5, 0.5, 0], ["Si", "1c", 0.5, 0.5, 0.5], ["Si", "1d", 0, 0, 0.5], ["Si", "2g", 0, 0.5, 0.8703]], "relaxed_in": "r²SCAN", "before_relaxation": {"source": "a calculated one from the Alexandria database", "space_group": "P-4m2", "cell": {"a": 4.178, "c": 9.972}, "sites": [["Th", "2g", 0, 0.5, 0.2551], ["Rh", "1a", 0, 0, 0], ["Rh", "2g", 0, 0.5, 0.6254], ["Ir", "1b", 0.5, 0.5, 0], ["Si", "1c", 0.5, 0.5, 0.5], ["Si", "1d", 0, 0, 0.5], ["Si", "2g", 0, 0.5, 0.869]]}}, "values": {"formation_energy_eV_per_atom": -1.135, "energy_above_hull_meV_per_atom": 12, "cohesive_energy_eV_per_atom": 6.54, "band_gap_eV": 0.0, "states_at_fermi_level_per_eV_per_atom": 0.54, "unenhanced_sommerfeld_coefficient_mJ_per_K2_per_mol_of_atoms": 1.28, "density_g_per_cm3": 10.39, "volume_Å3_per_atom": 17.21, "magnetic_order": "none", "formation_energy_with_spin_orbit_eV_per_atom": -1.137, "band_gap_with_spin_orbit_eV": 0.0, "states_at_fermi_level_with_spin_orbit_per_eV_per_atom": 0.54, "dimensions_of_bonding": 3, "is_polar": false, "nearest_neighbours_Å": {"Rh–Si": 2.42, "Ir–Si": 2.45, "Th–Rh": 3.17}, "neighbours": {"Th": "6 Rh (4 at 3.17 and 2 at 3.29 Å), 8 Si (4 at 3.19 and 4 at 3.20 Å) and 2 Ir at 3.29 Å [1 more Si at 3.84 Å]", "Rh1": "4 Si at 2.45 Å, 4 Ir at 2.94 Å and 4 Th at 3.29 Å", "Rh2": "5 Si (4 at 2.42 and 1 at 2.43 Å) and 4 Th at 3.17 Å", "Ir": "4 Si at 2.45 Å, 4 Rh at 2.94 Å and 4 Th at 3.29 Å", "Si1 and Si2": "4 Rh at 2.42 Å, 4 Si at 2.94 Å and 4 Th at 3.19 Å", "Si3": "3 Rh (1 at 2.43 and 2 at 2.45 Å), 2 Ir at 2.45 Å and 4 Th at 3.20 Å [1 more Th at 3.84 Å]"}, "shortest_distances_of_other_pairs_Å": {"Rh–Rh": 3.85}, "lowest_mixture_of_other_formulas": [{"formula": "ThRh2Si2", "space_group": "I4/mmm", "share_of_atoms": 0.75, "formation_energy_eV_per_atom": -1.142, "structure_is_from": "the Materials Project"}, {"formula": "ThIr2Si2", "space_group": "P4/nmm", "share_of_atoms": 0.25, "formation_energy_eV_per_atom": -1.164, "structure_is_from": "the Materials Project"}], "energy_above_that_mixture_meV_per_atom": 12}, "notes_on_the_results": {"notes": ["No lower state came from starting with parallel or opposed spins. The relaxation ended with a net 0.14 μB in its cell of 10 atoms, which counts as only a trace, so the final run had no spin."]}, "run_times": {"relaxation_and_ground_state": ["The learned potential PET-MAD, first guess at the structure, which DFT may not use (10 atoms): 15 s on 4 vCPUs (AMD EPYC).", "Our DFT code, r²SCAN single point, 10 runs: from 19 s (10 atoms, 64 k-points, spin-polarised) to 62 s (10 atoms, 576 k-points) on 4 vCPUs (Intel Xeon), summing to 6.9 min.", "Our DFT code, r²SCAN single point, 2 runs (20 atoms, 108 k-points, spin-polarised, light settings): 21 to 40 s each on 16 vCPUs (Intel Xeon).", "Our DFT code, r²SCAN relaxation, 2 runs (10 atoms, 256 k-points, spin-polarised): 36 s (6 steps) and 1.7 min (5 steps) on 16 vCPUs (Intel Xeon).", "Our DFT code, r²SCAN single point with band energies (10 atoms, 256 k-points, bands at 144 k-points): 13 s on 16 vCPUs (Intel Xeon).", "Our DFT code, r²SCAN single point with density of states (10 atoms, 147 k-points, 1,176-point k-mesh for the density of states): 48 s on 4 vCPUs (Intel Xeon).", "Our DFT code, r²SCAN+SOC single point with density of states (10 atoms, 147 k-points, 1,176-point k-mesh for the density of states): 40 s on 16 vCPUs (Intel Xeon).", "Together these used 99 vCPU-minutes."]}}